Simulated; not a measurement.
{"formula": "NaBaYBr6", "space_group": "P-31c", "property": "refractive index and optical absorption", "method": {"name": "r²SCAN+rVV10 by independent particles, moved to HSE06's gap, without excitons, local fields, phonons or spin–orbit coupling", "program": "dft", "known_error": "In our tests on 54 crystals with direct gaps over 1.2 eV, it missed the refractive index measured below the gap by 3% on average, while Abbe numbers were about a quarter too high, and absorption near the edge was often only half the measured."}, "notes": ["The onsets rest on HSE06's gap, which is too narrow in such halides, and leave out excitons, which lower a real edge and so take back part of that error. In our tests on five, that gap lay from 1.5 eV under the measured edge of absorption to 0.3 above it.", "The remaining notes are on the crystal's structure and ground state.", "The gap of a halide in r²SCAN+rVV10 is typically 25 to 35% too narrow, by our tests."], "caution": "Some of these results are doubtful; see the notes after them.", "structure": {"cell": {"a": 7.355, "c": 13.586}, "sites": [["Na", "2c", "1/3", "2/3", 0.25], ["Ba", "2b", 0, 0, 0], ["Y", "2d", "2/3", "1/3", 0.25], ["Br", "12i", 0.0121, 0.369, 0.6311]], "relaxed_in": "r²SCAN+rVV10", "starting_structure": "a calculated one from the Alexandria database"}, "values": {"refractive_index_at_long_wavelengths": 1.76, "electronic_permittivity": 3.1, "refractive_index_at_589_nm": 1.8, "refractive_index_at_589_nm_by_polarisation": {"across c": 1.8, "along c": 1.79}, "birefringence_at_long_wavelengths": 0.005, "birefringence_at_589_nm": 0.005, "abbe_number": 31, "onset_of_direct_absorption_at_1_per_μm_eV": 5.69, "onset_above_band_gap_eV": 0.09, "onset_of_direct_absorption_at_10_per_μm_eV": 5.77, "direct_absorption_at_589_nm_per_μm": 0, "efficiency_of_an_ideal_solar_cell_0.5_μm_thick_by_direct_absorption_percent": 0.0}, "ground_state": {"method": "r²SCAN+rVV10", "program": "dft", "energy_above_hull_meV_per_atom": 39, "magnetic_order": "none"}, "notes_on_the_results": {"notes": ["Every transition is moved up by 0.78 eV, which makes the least direct gap 5.65 eV, as in HSE06. The band gap in HSE06 is 5.60 eV, and without phonons nothing is absorbed between the two.", "The transition across r²SCAN+rVV10's least direct gap, at M, is forbidden or nearly so: its Kane energy 2|p|²/m is under 0.01 eV. The first transition at that point whose mean Kane energy is 1 eV or more lies 0.38 eV higher.", "The polarisations' onsets lie close together: their spread, from where one reaches 1 per μm to where all do, is 0.01 eV.", "Up to 13 eV, the mean ε₂, smoothed by 0.1 eV, has peaks of 4.7 at 6.3 eV and 4.7 at 8.2 eV.", "Spin–orbit coupling, which is left out, narrows the least direct gap by 0.05 eV, and may move the onsets by as much."]}, "run_times": {"this_property": ["HSE06 single point with band energies (18 atoms, 12 k-points, bands at 3 k-points): 55 s on 16 vCPUs (Intel Xeon).", "r²SCAN+rVV10 single point with independent-particle optics (18 atoms, 32 k-points, 200 bands, k·p interpolation between the k-points): 92 s on 4 vCPUs (Intel Xeon).", "r²SCAN+rVV10 single point with independent-particle optics (18 atoms, 32 k-points, 1 k-point for the optics, 78 empty bands): 55 s on 4 vCPUs (Intel Xeon).", "Together these used 24 vCPU-minutes."]}}